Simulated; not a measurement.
{"formula": "TaNi4Ir", "space_group": "F-43m", "property": "magnetocrystalline anisotropy and orbital moments", "method": {"name": "r²SCAN with spin–orbit coupling, by second variation with a local stand-in for r²SCAN's exchange–correlation kernel in the spins' response", "program": "dft", "known_error": "We haven't tested its orbital moments against measurements."}, "notes": ["Orbital moments are means over a site's atoms, within atomic spheres, in second variation, and positive where parallel to the atom's spin.", "The finest k-mesh has 512 points, with 52 empty bands and a smearing of 0.1 eV."], "caution": "The crystal's structure or ground state is in some doubt; see the notes after the results.", "values": {"anisotropy_constant_MJ_per_m3": null, "spin_magnetisation_T": 0.28, "orbital_moments_μB": {"spins along a": {"Ta": 0.003, "Ni": 0.01, "Ir": 0.075}}}, "structure": {"cell": {"a": 6.597}, "sites": [["Ta", "4a", 0, 0, 0], ["Ni", "16e", 0.624, 0.624, 0.624], ["Ir", "4c", 0.25, 0.25, 0.25]], "relaxed_in": "r²SCAN", "starting_structure": "a calculated one from the Alexandria database"}, "ground_state": {"method": "r²SCAN", "program": "dft", "energy_above_hull_meV_per_atom": 13, "magnetic_order": "ferromagnetic"}, "notes_on_the_results": {"notes": ["Spin–orbit coupling is added to the collinear state by second variation. In r²SCAN the spin moments within atomic spheres are Ta −0.07, Ni 0.43, Ir 0.27 μB.", "The crystal and its order are cubic, so to second order in the coupling no direction is favoured. The fourth-order constant that is left isn't calculated. In a metal it is usually some hundredths of a MJ/m³, but can be much more where an atom has a large orbital moment.", "The remaining notes are on the crystal's structure and ground state.", "DFT often gives a metal weak moments that the real one lacks, so this one's may not be real."]}, "run_times": {"this_property": ["r²SCAN single point with force-theorem magnetic anisotropy (6 atoms, 8×8×8 k-mesh, spin-polarised): 34 s on 4 vCPUs (AMD EPYC)."]}}